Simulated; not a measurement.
{"formula": "La5MgIn4", "space_group": "P4/mmm", "property": "relaxed structure and formation energy", "method": {"name": "r²SCAN", "program": "dft", "known_error": "On alloys and other crystals with few anions or none in our tests, it missed measured formation enthalpies by 0.05 eV per atom and volumes by 1.5% on average. Its competing phases and elements may have used any of our builds. Put on one zero, their energies agreed within 0.13 meV per atom in nine of ten, but about one magnetic run in fifty ended in another state."}, "notes": ["A learned potential took the relaxation's first steps, and DFT finished it. No distortion of lower symmetry was looked for, except any that an order of spins or orbitals brings, so the crystal may be unstable against one.", "The hull is built from a list of measured and predicted phases of these elements, in the same method. Most of those were relaxed by a learned potential and then loosely by DFT, which in a few left the potential's cell as it was.", "The states at the Fermi level are averaged over about 0.1 eV.", "A label such as La1 counts that element's sites, in the structure's order.", "The formation energy is relative to double hcp La, hcp Mg and tetragonal In.", "Our list of phases has no other structure of this formula, so none was compared."], "caution": "Some of these results are doubtful; see the notes after them.", "values": {"formation_energy_eV_per_atom": -0.536, "energy_above_hull_meV_per_atom": 43, "cohesive_energy_eV_per_atom": 3.63, "band_gap_eV": 0.0, "states_at_fermi_level_per_eV_per_atom": 0.75, "unenhanced_sommerfeld_coefficient_mJ_per_K2_per_mol_of_atoms": 1.78, "density_g_per_cm3": 6.27, "volume_Å3_per_atom": 31.21, "magnetic_order": "ferromagnetic", "kind_of_order_is_decided_in_this_method": false, "dimensions_of_bonding": 3, "is_polar": false, "nearest_neighbours_Å": {"La–In": 3.39, "La–Mg": 3.45}, "neighbours": {"La1": "8 In at 3.43 Å and 6 La (4 at 3.96 and 2 at 3.97 Å)", "La2": "8 In (4 at 3.43 and 4 at 3.46 Å) and 6 La (5 at 3.96 and 1 at 3.97 Å)", "La3": "4 In at 3.39 Å, 4 Mg at 3.45 Å and 6 La (5 at 3.96 and 1 at 4.05 Å)", "Mg": "8 La at 3.45 Å", "In1": "8 La at 3.43 Å [cube]", "In2": "8 La (4 at 3.39 and 4 at 3.46 Å)"}, "shortest_distances_of_other_pairs_Å": {"Mg–In": 3.94, "Mg–Mg": 3.96, "In–In": 3.96}, "lowest_mixture_of_other_formulas": [{"formula": "La5In3", "space_group": "I4/mcm", "share_of_atoms": 0.4, "formation_energy_eV_per_atom": -0.547, "structure_is_by_analogy": true}, {"formula": "LaIn", "space_group": "I4/mmm", "share_of_atoms": 0.3, "formation_energy_eV_per_atom": -0.66, "structure_is_from": "our own calculations"}, {"formula": "LaMgIn", "space_group": "P-62m", "share_of_atoms": 0.3, "formation_energy_eV_per_atom": -0.542, "structure_is_by_analogy": true}], "energy_above_that_mixture_meV_per_atom": 43}, "structure": {"cell": {"a": 3.959, "c": 19.907}, "sites": [["La", "1a", 0, 0, 0], ["La", "2g", 0, 0, 0.1995], ["La", "2g", 0, 0, 0.3983], ["Mg", "1d", 0.5, 0.5, 0.5], ["In", "2h", 0.5, 0.5, 0.0995], ["In", "2h", 0.5, 0.5, 0.302]], "relaxed_in": "r²SCAN", "before_relaxation": {"source": "a calculated one from the Alexandria database", "space_group": "P4/mmm", "cell": {"a": 3.943, "c": 19.935}, "sites": [["La", "1a", 0, 0, 0], ["La", "2g", 0, 0, 0.2006], ["La", "2g", 0, 0, 0.4001], ["Mg", "1d", 0.5, 0.5, 0.5], ["In", "2h", 0.5, 0.5, 0.1002], ["In", "2h", 0.5, 0.5, 0.3032]]}}, "notes_on_the_results": {"notes": ["The relaxed crystal is itself among the listed phases, one from Alexandria.", "The magnetic order is undecided, since the lowest states are too close to rank with confidence. DFT often gives a metal weak moments that the real one lacks, so this one's may not be real."]}, "run_times": {"relaxation_and_ground_state": ["The learned potential PET-MAD, first guess at the structure, which DFT may not use (10 atoms): 10 s on 4 vCPUs (Intel Xeon).", "r²SCAN single point, 9 runs (10 atoms): from 6 s (98 k-points, light settings) to 1.7 min (98 k-points, spin-polarised, light settings) on 4 vCPUs (AMD EPYC), summing to 4.0 min.", "r²SCAN single point, 5 runs (spin-polarised): from 9 s (20 atoms, 49 k-points, light settings) to 26 s (20 atoms, 64 k-points, light settings) on 16 vCPUs (AMD EPYC), summing to 78 s.", "r²SCAN relaxation (10 atoms, 128 k-points, spin-polarised, 7 steps): 45 s on 16 vCPUs (AMD EPYC).", "r²SCAN single point with band energies (10 atoms, 324 k-points, bands at 96 k-points, spin-polarised): 34 s on 16 vCPUs (AMD EPYC).", "Together these used 58 vCPU-minutes."]}}